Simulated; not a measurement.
{"formula": "Ta2Rh3Ir3", "space_group": "Pmmm", "property": "orbital make-up of the electronic states", "method": {"name": "r²SCAN, with Löwdin's projections of the states", "program": "our DFT code", "known_error": "In our tests on 61 crystals, our DFT code and VASP agreed within 0.05 eV on a centre and 1 point on a share nine times in ten, but another choice of orbitals often changes a share by 10 to 60% of itself, and typically moves a centre by 0.1 eV, or by 0.3 for an early metal's d and 0.7 for a metal's p."}, "notes": ["Our DFT code projects the states on free atoms' orbitals, made orthogonal by Löwdin's method, and our own script averages over energy, so counts and shares are approximate.", "A shell's centre is the mean energy of the middle 80% of its filled states, over all its element's atoms, and its marks are the means around their 10% and 90% points. Its count includes its share of the bonds, so a formally empty shell has one too.", "Energies are from the Fermi level, and states are counted down to −12 eV, or −17 for Ta 5d. A shell may have gaps between its marks, so its centre is a mean and needn't be a level. Weight in a distant band can pull a mark far out, and the centre too.", "Densities of states are of both spins, and are converged to about 5%, except beside narrow peaks and in dips. Those at the Fermi level are averaged over about 0.1 eV, so beside a steep edge they take in its tail.", "The rest of the states lies in shells that aren't named, such as most elements' outer s, or in no orbital, as between the atoms. Most metals' empty p shells aren't projected on, so their neighbours' counts and shares take in part of that weight.", "These states are calculated without spin–orbit coupling, which would split Ir 5d and Ta 5d."], "structure": {"cell": {"a": 3.88, "b": 3.898, "c": 7.731}, "sites": [["Ta", "2q", 0, 0, 0.2493], ["Rh", "1e", 0, 0.5, 0], ["Rh", "2t", 0.5, 0.5, 0.2498], ["Ir", "1b", 0.5, 0, 0], ["Ir", "1d", 0.5, 0, 0.5], ["Ir", "1g", 0, 0.5, 0.5]], "relaxed_in": "r²SCAN", "starting_structure": "a calculated one from the Open Quantum Materials Database"}, "values": {"filled_shells": {"Ta 5d": {"electrons_per_atom": 3.8, "centre_eV": -3.64, "lower_mark_eV": -6.2, "upper_mark_eV": -1.1}, "Rh 4d": {"electrons_per_atom": 8.2, "centre_eV": -3.22, "lower_mark_eV": -5.7, "upper_mark_eV": -1.1}, "Ir 5d": {"electrons_per_atom": 7.9, "centre_eV": -3.5, "lower_mark_eV": -5.9, "upper_mark_eV": -1.1}}, "states_at_the_fermi_level_per_eV_per_atom": 0.36, "mean_states_per_eV_per_atom_in_ranges_from_the_fermi_level": {"−1.5 to 0 eV": 0.85, "−0.3 to 0 eV": 0.42, "0 to 0.3 eV": 0.37, "0 to 1.5 eV": 0.45}, "shares_at_the_fermi_level_percent": {"Ir 5d": 40, "Rh 4d": 38, "Ta 5d": 10, "the rest": 11}, "states_at_the_fermi_level_per_eV_per_atom_of_its_element": {"Ta 5d": 0.14, "Rh 4d": 0.37, "Ir 5d": 0.38}}, "ground_state": {"method": "r²SCAN", "program": "our DFT code", "energy_above_hull_meV_per_atom": 0, "magnetic_order": "none"}, "notes_on_the_results": {"notes": ["Within 1.5 eV of the Fermi level the density of states, per eV and atom and averaged over about 0.1 eV, is highest (1.36) at the lower end of that range. Within 1.5 eV of the Fermi level it is lowest (0.24) at +1.15 eV."]}, "run_times": {"this_property": ["Our DFT code, r²SCAN single point with density of states (8 atoms, 405 k-points, 2,601-point k-mesh for the density of states): 23 s on 16 vCPUs (AMD EPYC)."]}}